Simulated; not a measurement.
{"formula": "InVO2", "space_group": "C2/m", "property": "magnetocrystalline anisotropy and orbital moments", "method": {"name": "r²SCAN with spin–orbit coupling, by second variation with a local stand-in for r²SCAN's exchange–correlation kernel in the spins' response", "program": "dft", "known_error": "On 20 ferromagnetic metals in our tests, given their measured structures and orders, it had the measured easy direction for 15 and the anisotropy constant within a factor of two for 10, but another order can reverse its sign."}, "notes": ["These values belong to the calculated collinear order, which may well not be the real one, and another order would have others.", "The finest k-mesh has 3,600 points, with 68 empty bands and a smearing of 0.1 eV.", "The remaining notes are on the crystal's structure and ground state.", "r²SCAN+U can choose the wrong magnetic order, or give one to a crystal that really has none.", "With a U, an order of the d orbitals can distort a crystal far more than it really does."], "caution": "The crystal's structure or ground state is in some doubt; see the notes after the results.", "values": {"anisotropy_constant_MJ_per_m3": null}, "structure": {"cell": {"a": 5.282, "b": 2.987, "c": 6.779, "beta": 103.67}, "sites": [["In", "2a", 0, 0, 0], ["V", "2d", 0, 0.5, 0.5], ["O", "4i", 0.1122, 0, 0.3421]], "relaxed_in": "r²SCAN+U (U = 1 eV on V)", "starting_structure": "a calculated one from the Alexandria database"}, "ground_state": {"method": "r²SCAN+U", "program": "dft", "energy_above_hull_meV_per_atom": 47, "magnetic_order": "antiferromagnetic", "kind_of_order_is_decided_in_this_method": false}, "notes_on_the_results": {"notes": ["None of the figures below is given as a value, since it is an oxide or a halide that comes out as a metal, which is often false and then spoils the anisotropy.", "Spin–orbit coupling is added to the collinear state by second variation. In r²SCAN the spin moments within atomic spheres are V ±1.45 μB. This calculation leaves out the U, so its moments and gap differ from the ground state's.", "The easiest direction comes out as b. Spins along [103] cost 0.081 meV per magnetic atom more, and along [1 0 −0.02], the hardest, 0.190. The barrier between the first two is K = 0.250 MJ/m³, to within about 0.004 from the k-points and their smearing.", "Orbital moments within atomic spheres, in second variation, with the spins along b and then along [103], and positive where parallel to the atom's spin: V −0.044 and −0.030 μB.", "In the calculated order, spins are parallel out to 2.99 Å, and opposed in all of the V–V pairs at 3.03 Å. The real crystal's pattern can be another.", "The remaining notes are on the crystal's structure and ground state.", "The crystal's relaxation began in space group R-3m with 4 atoms in the primitive cell, and didn't keep that symmetry.", "The magnetic order is undecided, since the states that were compared may fill their orbitals differently.", "Against the structure on which the magnetic orders were first compared, the lowest one's relaxation strains the crystal by up to 1.8%.", "The crystal comes out as a metal with its U, which suits insulators: a U favours moments, and an order of charges or orbitals that would open a gap can be missed."]}, "run_times": {"this_property": ["r²SCAN single point with force-theorem magnetic anisotropy, 2 runs (8 atoms, 450 k-points, spin-polarised): 33 s and 1.7 min (3,600-point k-mesh for the non-self-consistent bands) on 16 vCPUs (AMD EPYC).", "pymatgen, Ewald sums of magnetic dipoles: 1 s on 4 vCPUs (AMD EPYC).", "Together these used 36 vCPU-minutes."]}}